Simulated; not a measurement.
{"formula": "SnGeSe3", "space_group": "P2_1/c", "property": "electric field gradients and quadrupole couplings", "method": {"name": "r²SCAN+rVV10", "program": "dft", "known_error": "In our tests on 74 crystals, 83 quadrupole couplings of various elements lay typically 10% from the measured ones, and within 25% four times in five, though small ones can be far off."}, "notes": ["The gradients are for atoms at rest. Vzz is the tensor's principal value of largest size. A coupling is the size of eQVzz/h, for the isotope's tabulated quadrupole moment Q (Stone, IAEA, INDC(NDS)-0833, 2021). A site's number counts its element's sites in the structure's order.", "Spin–orbit coupling is left out, which can move the gradients at and beside Sn. In our tests it moved some heavy elements' by next to nothing, and Bi's in Bi₂Se₃ by over half."], "caution": "The crystal's structure or ground state is in some doubt; see the notes after the results.", "values": {"sites": {"Sn": {"Vzz_1e21_V_per_m2": -10.5, "asymmetry": 0.26}, "Ge": {"Vzz_1e21_V_per_m2": 2.58, "asymmetry": 0.6, "Vzz_axis": "at 89° to its shortest bond (to Se)", "isotope": "73Ge", "quadrupole_coupling_size_MHz": 12.2, "highest_NQR_line_MHz": 1.98}, "Se1": {"Vzz_1e21_V_per_m2": 28.5, "asymmetry": 0.62}, "Se2": {"Vzz_1e21_V_per_m2": 25.0, "asymmetry": 0.31}, "Se3": {"Vzz_1e21_V_per_m2": -39.0, "asymmetry": 0.5}}}, "structure": {"cell": {"a": 7.493, "b": 10.452, "c": 7.269, "beta": 105.01}, "sites": [["Sn", "4e", 0.1272, 0.0906, 0.2505], ["Ge", "4e", 0.3201, 0.7041, 0.5055], ["Se", "4e", 0.0416, 0.683, 0.9378], ["Se", "4e", 0.2256, 0.495, 0.4031], ["Se", "4e", 0.4854, 0.2031, 0.674]], "relaxed_in": "r²SCAN+rVV10", "starting_structure": "a calculated one from the Open Quantum Materials Database"}, "ground_state": {"method": "r²SCAN+rVV10", "program": "dft", "energy_above_hull_meV_per_atom": 7, "magnetic_order": "none"}, "notes_on_the_results": {"notes": ["By Löwdin's projections, Ge's p orbital along the axis of Vzz holds 0.75 electrons, and the two across it 0.75 each on average. These counts move charge from anions to cations, so they compare only between sites with like neighbours, and to about 0.03 electron. In our tests an imbalance of under 0.2 electron followed the gradient poorly.", "The remaining notes are on the crystal's structure and ground state.", "At its size, the gap in r²SCAN+rVV10 is typically 20 to 40% too narrow, by our tests, and can be under half the real one."]}, "run_times": {"this_property": ["r²SCAN+rVV10 single point with electric field gradients (20 atoms, 90 k-points): 24 s on 16 vCPUs (AMD EPYC).", "r²SCAN+rVV10 single point (20 atoms, 90 k-points): 23 s on 16 vCPUs (AMD EPYC).", "Together these used 13 vCPU-minutes."]}}